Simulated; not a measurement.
{"formula": "LaRh6Sn3Si", "space_group": "P-6m2", "property": "Mössbauer parameters", "of": {"nucleus": "119Sn"}, "method": {"name": "r²SCAN", "program": "dft", "known_error": "In our tests its isomer shifts missed 27 measured ones by 0.12 mm/s on average, and its splittings were typically a quarter off, and too large for tin(II)."}, "notes": ["The parameters are for atoms at rest. Velocities are for the γ ray of 23.87 keV. The splitting has the sign of eQVzz, for the excited level's tabulated quadrupole moment Q of −132 mb (Stone, IAEA, INDC(NDS)-0833, 2021).", "The isomer shift is against CaSnO₃ or SnO₂, from the density at the nucleus by a straight line that is fitted to the measured shifts of 27 sites. How well it ranks similar crystals hasn't been tested.", "Spin–orbit coupling is left out, which can move the gradients at and beside Sn. In our tests it moved some heavy elements' by next to nothing, and Bi's in Bi₂Se₃ by over half."], "structure": {"cell": {"a": 7.463, "c": 3.976}, "sites": [["La", "1a", 0, 0, 0], ["Rh", "3j", 0.5205, 0.4795, 0], ["Rh", "3k", 0.2106, 0.7894, 0.5], ["Sn", "3k", 0.8028, 0.1972, 0.5], ["Si", "1c", "1/3", "2/3", 0]], "relaxed_in": "r²SCAN", "starting_structure": "a guess, made by putting other elements into another crystal's structure, and relaxing or resizing it with learned potentials"}, "values": {"sites": {"Sn": {"isomer_shift_mm_per_s": 1.66, "quadrupole_splitting_mm_per_s": -1.04, "Vzz_1e21_V_per_m2": 12.0, "asymmetry": 0.56, "Vzz_axis": "at right angles to c"}}}, "ground_state": {"method": "r²SCAN", "program": "dft", "energy_above_hull_meV_per_atom": 0, "magnetic_order": "none"}, "notes_on_the_results": {"notes": ["By Löwdin's projections, Sn's valence shell holds 1.30 s and 2.71 p electrons, of which the p orbital along the axis of Vzz holds 0.82 electrons, and the two across it 0.95 each on average. These counts move charge from anions to cations, so they compare only between sites with like neighbours, and to about 0.03 electron. In our tests an imbalance of under 0.2 electron followed the gradient poorly. In a few test crystals an s electron was worth about +3.6 mm/s of shift, and a p electron −0.4."]}, "run_times": {"this_property": ["r²SCAN single point with electric field gradients (11 atoms, 1,296 k-points): 12 s on 16 vCPUs (AMD EPYC).", "r²SCAN single point with electric field gradients (11 atoms, 637 k-points): 55 s on 4 vCPUs (AMD EPYC).", "r²SCAN single point (11 atoms, 637 k-points): 76 s on 4 vCPUs (AMD EPYC).", "Together these used 12 vCPU-minutes."]}}